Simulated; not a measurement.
{"formula": "Ag2GeO3", "space_group": "P2_12_12_1", "property": "point defect", "of": {"defect": "interstitial H"}, "method": {"name": "r²SCAN supercell at one k-point, searched from several starting structures in PBEsol, corrected for its size, and set against HSE06's band edges", "program": "VASP 6.6.1, with our DFT code for the band edges and the permittivity, and pydefect 0.10.1 for the correction", "known_error": "Hydrogen's levels were 0.07 eV from measured ones on average in eight semiconductors; formation energies were 0.5 eV off for Schottky and Frenkel pairs, nearly all in halides, and a like calculation of neutral oxygen vacancies was 0.8 eV off."}, "notes": ["Charges from +1 to −1 were calculated, in a supercell of 96 atoms whose images lie 11.6 Å apart. There, at one mean-value k-point, away from Γ, VASP relaxed 13 defect structures with PBEsol, and then, with r²SCAN, the best at each charge that the defect held. A relaxation stops, often at its first step in the second functional, once it is predicted to gain under 4 meV more in the first or 8 meV in the second, and that gain is counted. One that runs out of steps may have up to 50 meV left. The size correction (after Kumagai and Oba) uses a static permittivity of 9.2 to 9.7 by axis, from our DFT code's perturbation theory with r²SCAN. That functional gives this crystal a direct gap of only 0.51 eV, so the permittivity is a rough one, from a coarse k-mesh that avoids the points of high symmetry.", "Steam and hydrogen's other gaseous compounds are counted only as solids at 0 K, so in a crystal that hydrogen reduces easily the true formation energy is higher.", "Only its likeliest places were calculated, so a lower one may have been missed. Only the nearest neighbours are listed, so longer bonds may be left out.", "The remaining notes are on the crystal's structure and ground state.", "r²SCAN puts Cu's and Ag's filled d levels too high, so such a compound's gap is typically 0.8 to 1.5 eV too narrow, and can close."], "caution": "Some of these results are doubtful; see the notes after them.", "structure": {"cell": {"a": 4.655, "b": 6.985, "c": 10.569}, "sites": [["Ag", "4a", 0.0174, 0.1039, 0.2729], ["Ag", "4a", 0.0905, 0.1292, 0.6245], ["Ge", "4a", 0.019, 0.6319, 0.5646], ["O", "4a", 0.1516, 0.9154, 0.959], ["O", "4a", 0.1945, 0.6436, 0.7107], ["O", "4a", 0.2279, 0.3282, 0.9404]], "relaxed_in": "r²SCAN", "starting_structure": "a calculated one from the Materials Project"}, "values": {"host_band_gap_eV": 1.31, "stable_charges": [1, 0], "transition_levels": [{"charges": "+1/0", "above_valence_band_eV": 1.23, "below_conduction_band_eV": 0.08, "kind": "shallow donor"}], "formation_energy_with_fermi_level_at_valence_band_top_eV": {"+1": 0.0, "0": 1.22}, "formation_energy_with_fermi_level_in_mid_gap_eV": 0.65, "growth_for_these_energies": {"chemical_potentials_from_elements_at_0_K_eV": {"H": -1.38}, "in_equilibrium_with": ["the phases into which the crystal would decompose, in its place", "solid GeO₂ from the Materials Project", "solid H₂O from the Materials Project", "solid Ag₅GeO₄ from the Materials Project"]}}, "ground_state": {"method": "r²SCAN", "program": "our DFT code", "energy_above_hull_meV_per_atom": 15, "magnetic_order": "none"}, "notes_on_the_results": {"notes": ["Aligned by the mean electrostatic potential, HSE06's valence-band top lies 0.71 eV below r²SCAN's, and its conduction-band bottom 0.19 eV above r²SCAN's, whose gap is 0.41 eV with the supercell's settings. Unless it is said below, a deep level stays put while those edges move, so its depth changes by that edge's shift.", "The level (+1/0) is shallow: no deeper state of its electron was found by a search that began in PBEsol, and a hydrogen-like model with a calculated band mass of 0.55 free-electron masses binds it by roughly 0.085 eV.", "At a charge of +1, it has 1 O at 0.98 Å.", "By these energies the crystal can't form from O₂ at 1000 K and 1 bar (−1.10 eV for O), so, of the growths that its competing phases allow, the one that needs the least of that gas is taken, whether or not it is the best. These energies put the crystal 15 meV per atom above its competing phases of other formulas, which is within the functional's error, so it is taken as level with them, which narrows the chemical potentials' range or fixes them. From H₂ gas at 1000 K and 1 bar, whatever else that would form, H⁺ costs −0.67 eV with the Fermi level at the valence-band top.", "With the Fermi level at the valence-band top, the formation energy is 3.81 eV at a charge of −1. By these runs that charge is never stable, and in a larger cell the defect may not keep it."]}, "run_times": {"this_property": ["Our DFT code, r²SCAN single point (24 atoms, 36 k-points): 24 s on 4 vCPUs (AMD EPYC).", "Our DFT code, HSE06 single point with band energies (24 atoms, 64 k-points, bands at 1 k-point): 2.7 min on 32 vCPUs (AMD EPYC).", "Our DFT code, r²SCAN single point with band energies (24 atoms, 64 k-points, bands at 4 k-points): 1.7 min on 4 vCPUs (Intel Xeon).", "Our DFT code, r²SCAN DFPT permittivity and Born charges with their ground state (24 atoms, 30 k-points): 5.7 min on 16 vCPUs (AMD EPYC).", "Our DFT code, r²SCAN DFPT Γ-point phonons with their ground state (24 atoms, 30 k-points): 79 min on 16 vCPUs (AMD EPYC).", "pydefect, finite-size charge corrections, 13 runs: 2 s each on 4 vCPUs (AMD EPYC), summing to 26 s.", "Its runs, timed or not, include those on the perfect crystal, and any on an element, but not those behind its hull of competing phases."]}}